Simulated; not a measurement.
{"formula": "MgZn7Se8", "space_group": "F-43m", "property": "a dopant's or impurity's charge states, levels and formation energy", "of": {"defect": "interstitial Ar"}, "series": ["Guests between the atoms in MgZn7Se8 (F-43m)", "Ar between the atoms in different crystals"], "results": {"r²SCAN": {"method": {"name": "r²SCAN supercell at one k-point, searched from several starting structures in PBEsol, corrected for its size, and set against HSE06's band edges, with the energies of the states that are stable or nearly so from a larger supercell of 128 atoms", "program": "VASP 6.6.1 for the supercells and the alignment of the band edges, and our DFT code for the host's permittivities, gap in HSE06 and competing phases, with our own scripts for the search, the relaxations and the size correction", "known_error": "As it's run here, against 10 measured levels of interstitials (all in Si or Ge), this method was 0.08 eV off on average, or 7% of the gap (18% at worst), where guessing mid-gap is 27% off. Any that it didn't find in the gap (2) count as at its edge. That passed our mark. The tests of the method as it's run here weren't blind: the calculation, and our rules for which values count, were refined after results on those cases had been seen, though nothing was fitted to them. Formation energies were checked only for 8 interstitial 3d metals in Si, and were 0.43 eV (16%) from measured ones on average, and mostly too low.", "formation_energies": "They are VASP's, all raised by 0.01 eV, which is our DFT code's difference from it on single points at a charge of 0, each with its own elements. That is because VASP's PAW files here are lighter."}, "values": {"host_band_gap_in_HSE06_eV": 2.5, "stable_charges": [0], "transition_levels": [], "formation_energy_with_fermi_level_at_valence_band_top_eV": {"0": 3.6}, "formation_energy_with_fermi_level_in_mid_gap_eV": 3.6, "growth_for_these_energies": {"favours_the_defect": "most", "chemical_potentials_from_elements_at_0_K_eV": {"Ar": 0.0}, "in_equilibrium_with": ["elemental Ar"]}}, "bader_charges": {"method": "Bader's partition of r²SCAN's density in our DFT code, on VASP's structures and spins, in units of e. They are usually much smaller than formal charges.", "by_the_cell's_charge": {"0": {"guest": -0.14, "nearest_neighbours": [{"element": "Mg", "count": 1, "mean_charge": 1.66, "in_the_perfect_crystal": 1.64}, {"element": "Zn", "count": 3, "mean_charge": 0.86, "in_the_perfect_crystal": 0.84}, {"element": "Se", "count": 6, "mean_charge": -0.93, "in_the_perfect_crystal": -0.94}]}}}, "second_code": {"method": "Our DFT code repeated the stable states in r²SCAN as single points on VASP's structures and spins, with its own PAW files and its own energies of the elements. It then searched each for a lower electronic state, with the spin free and the atoms held. The structures, the band edges, any change in a larger supercell and any hydrogen-like estimate are taken from the first calculation, so those aren't checked.", "formation_energy_from_the_elements_in_mid_gap": {"VASP_eV": 3.59, "dft_eV": 3.6, "difference_as_percent": 0.3}, "search_by_charge": {"0": "It found no state more than 0.05 eV lower."}}}, "HSE06": {"method": {"name": "HSE06 supercell at one k-point, with the atoms relaxed from where r²SCAN left them after a search in PBEsol, and corrected for its size, with r²SCAN's changes of energy in a larger supercell of 128 atoms", "program": "Our DFT code, after the semilocal runs in VASP 6.6.1, with our own scripts for the search, the relaxations and the size correction", "known_error": "As it's run here, against 9 measured levels of interstitials (all in Si or Ge), this method was 0.13 eV off on average, or 12% of the gap (28% at worst), where guessing mid-gap is 26% off. Any that it didn't find in the gap (2) count as at its edge. That missed our pass mark, since it lacked over a fifth of the levels. It gave no value for 1 more. The tests of the method as it's run here weren't blind: the calculation, and our rules for which values count, were refined after results on those cases had been seen, though nothing was fitted to them."}, "values": {"host_band_gap_eV": 2.5, "stable_charges": [0], "transition_levels": []}}, "DD-RSH-CAM": {"method": {"name": "DD-RSH-CAM supercell at one k-point, with the atoms relaxed from where r²SCAN left them after a search in PBEsol, and corrected for its size, with r²SCAN's changes of energy in a larger supercell of 128 atoms", "program": "Our DFT code, after the semilocal runs in VASP 6.6.1, with our own scripts for the search, the relaxations and the size correction", "known_error": "As it's run here, against 9 measured levels of interstitials (all in Si or Ge), this method was 0.23 eV off on average, or 20% of the gap (54% at worst), and mostly too high, where guessing mid-gap is 26% off. Any that it didn't find in the gap (2) count as at its edge. That missed our pass mark, since it lacked over a fifth of the levels. It gave no value for 1 more. The tests of the method as it's run here weren't blind: the calculation, and our rules for which values count, were refined after results on those cases had been seen, though nothing was fitted to them."}, "values": {"host_band_gap_eV": 3.2, "stable_charges": [0], "transition_levels": []}}}, "agreement": "The functionals r²SCAN, HSE06 and DD-RSH-CAM agree that this defect stays neutral, with no donor or acceptor level. These results aren't independent: the hybrids start from r²SCAN's structures and spins, or from each other's, and try no other charge, and r²SCAN takes HSE06's band edges.", "formation_energy_from_the_elements_in_mid_gap": {"about": "The guest comes from its element at 0 K, and any atom that it replaces returns to its own, so no compound limits their chemical potentials. The Fermi level is in the middle of HSE06's gap, and each method has its own lowest charge there. The elements have r²SCAN's structures and magnetic orders in each method, but for weak moments and moves worth under 0.05 eV, and any change that r²SCAN found in a larger supercell is added in each. Unless it's noted otherwise, the r²SCAN and rev-vdW-DF2 values are VASP's, shifted by our DFT code's difference from it on single points in r²SCAN. The HSE06 value comes from the same code and supercells as its levels, with no dispersion forces. The rev-vdW-DF2 value comes from single points in VASP on r²SCAN's structures and spins, at each charge within 0.5 eV of the lowest in r²SCAN. HSE06's and rev-vdW-DF2's formation energies haven't been checked against measurements.", "r²SCAN": {"program": "VASP, shifted towards our DFT code", "charge": 0, "energy_eV": 3.6}, "HSE06": {"program": "our DFT code", "charge": 0, "energy_eV": 3.78, "by_charge_with_fermi_level_at_valence_band_top_eV": {"0": 3.78}}, "rev-vdW-DF2": {"program": "VASP, shifted towards our DFT code", "charge": 0, "energy_eV": 3.43}, "agreement": {"on_the_sign": "they agree", "spread_eV": 0.35, "spread_as_percent_of_the_mean_size": 10}}, "explaining_quantities": {"about": "These are for the first supercell, and the charges that came out stable, except those whose energy is only an estimate. Each functional relaxes from the last one's structure, and stops once it's predicted to gain under 8 meV more (16 in r²SCAN, after its first step), so distances may be a few hundredths of an Å off its own minimum, or still the last one's. One k-point can split bonds that should be equal, by as much as 6% for a soft centre in a narrow gap, and so a splitting of that size doesn't show a real distortion. A guest's move off its site may be false too. Orbitals are Kohn–Sham ones at the supercell's one k-point, which misses the band edges, and count from that functional's own valence-band top with no correction for the cell's charge, so they aren't transition levels. The nearest atoms needn't all be bonded.", "host_band_edges_on_r²SCAN's_structure_with_the_mean_potentials_aligned": {"r²SCAN": {"valence_band_top_eV": 0.0, "conduction_band_bottom_eV": 1.95}, "HSE06": {"valence_band_top_eV": -0.34, "conduction_band_bottom_eV": 2.16}}, "host_static_permittivity_in_r²SCAN_principal_values": [9.2, 9.2, 9.2], "r²SCAN": {"moments_and_shares": "within VASP's atomic spheres", "by_charge": {"0": {"nearest_atoms_Å": {"Mg": [2.48], "Zn": [2.67, 2.67, 2.67], "Se": [3.0, 3.0, 3.01, 3.02, 3.02, 3.02]}, "largest_move_of_a_host_atom_Å": 0.18, "the_cell's_moment_μB": 0, "highest_filled_orbital": {"eV": -0.09, "percent_on_the_guest": 0}, "lowest_empty_orbital": {"eV": 2.81, "percent_on_the_guest": 0}}}}, "HSE06": {"moments_and_shares": "Hirshfeld's and Voronoi's, in our DFT code", "by_charge": {"0": {"nearest_atoms_Å": {"Mg": [2.49], "Zn": [2.68, 2.68, 2.68], "Se": [2.98, 2.98, 2.98, 3.0, 3.0, 3.0]}, "largest_move_of_a_host_atom_Å": 0.18, "the_cell's_moment_μB": 0, "highest_filled_orbital": {"eV": -0.11, "percent_on_the_guest": 0}, "lowest_empty_orbital": {"eV": 3.38, "percent_on_the_guest": 0}}}}, "DD-RSH-CAM": {"moments_and_shares": "Hirshfeld's and Voronoi's, in our DFT code", "by_charge": {"0": {"nearest_atoms_Å": {"Mg": [2.48], "Zn": [2.66, 2.67, 2.67], "Se": [2.97, 2.97, 2.98, 3.0, 3.0, 3.0]}, "largest_move_of_a_host_atom_Å": 0.17, "the_cell's_moment_μB": 0, "highest_filled_orbital": {"eV": -0.11, "percent_on_the_guest": 1}, "lowest_empty_orbital": {"eV": 4.07, "percent_on_the_guest": 0}}}}}, "structure": {"host": {"relaxed_in": "r²SCAN", "relaxed_by": "our DFT code", "cell": {"a": 11.404}, "sites": [["Mg", "4a", 0, 0, 0], ["Zn", "4b", 0.5, 0.5, 0.5], ["Zn", "24g", 0.0001, 0.25, 0.25], ["Se", "16e", 0.128, 0.128, 0.128], ["Se", "16e", 0.6251, 0.6251, 0.6251]], "starting_structure": "an ordered model of a disordered alloy, made by putting other elements into a structure from the Materials Project or the Crystallography Open Database and relaxing it with the learned potential PET-OMat"}, "defect_in_r²SCAN": {"supercell_vectors_Å": [[0.0, 11.404, 0.0], [-11.404, 0.0, 0.0], [0.0, 0.0, 11.404]], "the_16_nearest_atoms_from_the_guest_by_charge_Å": {"0": [["Mg", 1.43, -1.42, -1.44], ["Zn", -1.55, -1.51, 1.57], ["Zn", -1.58, 1.56, -1.49], ["Zn", 1.5, 1.55, 1.58], ["Se", -0.08, -3.0, 0.08], ["Se", -0.09, 0.09, -3.0], ["Se", 3.0, 0.09, 0.09], ["Se", -3.02, 0.05, 0.05], ["Se", -0.05, 3.02, 0.05], ["Se", -0.04, 0.05, 3.02], ["Zn", 1.4, 1.5, -4.28], ["Zn", -1.5, -1.4, -4.28], ["Zn", -1.49, -4.28, -1.4], ["Zn", 4.29, 1.5, -1.39], ["Zn", 1.4, -4.29, 1.5], ["Zn", 4.29, -1.4, 1.5]]}}}, "notes": {"on all the methods": ["Charges from +2 to −2 were calculated, in a supercell of 64 atoms whose images lie 11.4 Å apart. There, at one mean-value k-point, away from Γ, VASP relaxed 56 defect structures with PBEsol, and then, with r²SCAN, the best at each charge that the defect held. A relaxation stops, often at its first step in the second functional, once it is predicted to gain under 4 meV more in the first or 8 meV in the second (16 after its first step), and that gain is counted. One that runs out of steps may have up to 50 meV left. The size correction (after Kumagai and Oba) uses a static permittivity of 9.2. Of the structures in PBEsol, 24 began from random places, at a charge of 0. An earlier best structure at each such charge was also relaxed further in PBEsol, towards a tolerance of 0.2 meV. Where PBEsol left other forms near the best there, the lowest few were relaxed in r²SCAN too. That stage found no clearly lower state that is counted.", "Only its likeliest places and some random ones were calculated, so a lower one may have been missed.", "A guest that takes a host atom's site, and leaves that atom between the others, can count as this defect too, but the search often misses such forms. The values aren't compared with those of the two as separate defects, which may cost less.", "Only the nearest neighbours are listed, so longer bonds may be left out.", "Every value leaves out spin–orbit coupling, which in r²SCAN narrows the host's gap by 0.12 eV (6%).", "The host was relaxed with its symmetry kept. On a coarser k-mesh that both codes took, VASP's gap with the supercell's PAW files differs from our DFT code's in HSE06 by −0.019 eV (−0.7%), and in DD-RSH-CAM by −0.023 eV (−0.7%).", "DD-RSH-CAM's share of exact exchange comes from the electronic permittivity in r²SCAN, and wasn't made self-consistent. Fitted to the screening in the random-phase approximation on r²SCAN's bands, its inverse range is 1.22 Å⁻¹.", "The search can still miss a lower structure. In 91 settled defects of a random sample, twelve further random starting structures at each charge that they held lowered the least energy at some Fermi level by over 0.1 eV in 11, in r²SCAN's first supercell. The median of those falls was 0.4 eV (17% of the gap), and the largest 1.9 eV. Counting unstable charges too, 27 of 424 states fell by over 0.1 eV. This record's search had one more round than was tested there, and how often that still misses a structure wasn't measured.", "To scale any error here, 0.1 eV is 4% of this crystal's gap in HSE06. The tests and other runs of ours that the methods' notes cite mostly used earlier builds of the programs."], "on r²SCAN": ["Aligned by the mean electrostatic potential, HSE06's valence-band top lies 0.34 eV below r²SCAN's, and its conduction-band bottom 0.20 eV above r²SCAN's, whose gap is 1.95 eV with the supercell's settings. Unless it is said below, a deep level stays put while those edges move, so its depth changes by that edge's shift.", "With r²SCAN, VASP also relaxed the states that are stable or nearly so in a larger supercell, of 128 atoms whose images lie 16.1 Å apart, and corrected them likewise. That changed their energies by +0.03 eV at 0. The results include those changes, while the structures are the first cell's. Any other charge takes the change of the nearest one that was repeated. Counting from the valence-band top, the first cell alone gave no level in the gap.", "The defect is neutral at every Fermi level, with no level in the gap.", "At a charge of 0, it has 1 Mg at 2.48 Å, 3 Zn at 2.67 Å and 6 Se at 3.01 Å.", "HSE06 often makes so wide a gap too narrow, by a few tenths of an eV or, in the widest, by over 2 eV, so levels may lie further from one edge or both than is given, and one just inside the true gap may be missed. The edges' error also passes into the formation energies of charged states, and of those with a shallow or localised carrier.", "The chemical potentials rest on energies at 0 K in r²SCAN, by our DFT code, of the elements, the host and any competing phases, each relaxed within its symmetry and searched for lower magnetic states in small cells. Those phases were picked from lists of known and predicted crystals by earlier calculations and learned potentials' estimates, so one may have been missed. Unmeasured cells that seem to be only the host with a little of the guest weren't counted."], "on HSE06": ["Our DFT code then relaxed the perfect cell and one of the defect's structures in HSE06, on the same lattice. The perfect cell's atoms hardly moved. The valence-band top and the gap of 2.50 eV are HSE06's by our DFT code for the crystal's own cell, whose atoms were relaxed likewise, but on a k-mesh and with its symmetry kept. That hardly changed the gap.", "At each structure's end our DFT code searched for a lower electronic state, with the net spin free. The atoms were held in that search, so it can miss a state that is lower only once they have moved. For the states that count it found none more than 0.03 eV lower.", "With r²SCAN, VASP also relaxed the states that are stable or nearly so in a larger supercell, of 128 atoms whose images lie 16.1 Å apart, and corrected them likewise. That changed their energies by +0.03 eV at 0. HSE06 wasn't run in that cell, and its energies at those charges are given the same changes. Any other charge takes the change of the nearest one that was repeated.", "The defect is neutral at every Fermi level, with no level found in the gap. No positive state was found to be stable in the gap. No negative state was found to be stable in the gap.", "Counting from the valence-band top, the study from r²SCAN's energies, in the same gap, has no level in the gap.", "At a charge of 0, it has 1 Mg at 2.49 Å, 3 Zn at 2.68 Å and 6 Se at 2.98 to 3.00 Å.", "The defect's own relaxation in HSE06 gained 0.02 eV at 0.", "HSE06 often makes so wide a gap too narrow, by a few tenths of an eV or, in the widest, by over 2 eV, so levels may lie further from one edge or both than is given, and one just inside the true gap may be missed."], "on DD-RSH-CAM": ["Our DFT code then relaxed the perfect cell and one of the defect's structures in DD-RSH-CAM, on the same lattice. The perfect cell's atoms moved by up to 0.01 Å, which gained 0.02 eV, and the defect's structures were given the same moves beforehand. The valence-band top and the gap of 3.20 eV are DD-RSH-CAM's by our DFT code for the crystal's own cell, whose atoms were relaxed likewise, but on a k-mesh and with its symmetry kept. That hardly changed the gap. DD-RSH-CAM's share of exact exchange falls from 100% at short range to 16% at long range, which is the inverse of the crystal's electronic permittivity, and is half way between at 0.4 Å.", "At each structure's end our DFT code searched for a lower electronic state, with the net spin free. The atoms were held in that search, so it can miss a state that is lower only once they have moved. For the states that count it found none more than 0.03 eV lower.", "With r²SCAN, VASP also relaxed the states that are stable or nearly so in a larger supercell, of 128 atoms whose images lie 16.1 Å apart, and corrected them likewise. That changed their energies by +0.03 eV at 0. DD-RSH-CAM wasn't run in that cell, and its energies at those charges are given the same changes. Any other charge takes the change of the nearest one that was repeated.", "The defect is neutral at every Fermi level, with no level found in the gap. No positive state was found to be stable in the gap. No negative state was found to be stable in the gap.", "Counting from the valence-band top, the study from r²SCAN's energies, in HSE06's gap of 2.5 eV, has no level in the gap.", "At a charge of 0, it has 1 Mg at 2.48 Å, 3 Zn at 2.67 Å and 6 Se at 2.97 to 3.00 Å.", "The defect's own relaxation in DD-RSH-CAM gained 0.02 eV at 0."]}, "run_times": ["HSE06 single point, with a search for lower states, in our DFT code (64 atoms): 278 s on 8 vCPUs (AMD EPYC).", "HSE06 relaxation, with a search for lower states, in our DFT code, 2 runs (64 to 65 atoms): 144 to 617 s each on 8 vCPUs (Intel Xeon).", "HSE06 band edges of the host in our DFT code, 2 runs (16 atoms): 53 to 92 s each on 16 vCPUs (Intel Xeon).", "HSE06 relaxation of the host's own cell in our DFT code (16 atoms): 105 s on 8 vCPUs (Intel Xeon).", "DD-RSH-CAM single point, with a search for lower states, in our DFT code (64 atoms): 599 s on 8 vCPUs (Intel Xeon).", "DD-RSH-CAM relaxation, with a search for lower states, in our DFT code, 2 runs (64 to 65 atoms): 589 to 867 s each on 8 vCPUs (Intel Xeon).", "DD-RSH-CAM band edges of the host in our DFT code, 2 runs (16 atoms): 64 to 142 s each on 16 vCPUs (AMD EPYC, Intel Xeon).", "DD-RSH-CAM relaxation of the host's own cell in our DFT code (16 atoms): 224 s on 8 vCPUs (Intel Xeon).", "HSE06 single point of a reference in our DFT code (1 atoms): 5 s on 8 vCPUs (AMD EPYC).", "r²SCAN single point, with a search for lower states, in our DFT code, 2 runs (64 to 65 atoms): 57 to 120 s each on 8 vCPUs (AMD EPYC, Intel Xeon).", "r²SCAN single point of a reference in our DFT code (1 atoms): 17 s on 8 vCPUs (Intel Xeon)."]}